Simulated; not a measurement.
{"formula": "K2Sn2S5", "space_group": "C2/c", "property": "Seebeck coefficient against doping and temperature", "of": {"carriers": "electrons"}, "method": {"name": "Boltzmann equation at a constant relaxation time, on r²SCAN's bands with spin–orbit coupling and without rVV10", "program": "The DFT code and BoltzTraP2 26.3.1", "known_error": "In our only tests with gaps over 1 eV in r²SCAN, on three oxides and TiCoSb, whose gaps reach 2.2 eV, it fell short of all 14 measured coefficients, typically by a third. Our checks add no k-points between the lines that a note describes, so a value can occasionally be off by several times what they show, above all where many bands cross near an edge, as in a supercell."}, "notes": ["Each mass is that of one parabolic band with as many electrons and the same conductivity or Seebeck coefficient.", "The values without an axis are for grains of all orientations side by side. In so low a symmetry the axes are the conductivity's principal ones, which are found anew at each doping and temperature.", "While one sign of carrier conducts, the coefficient depends on how the relaxation time changes with energy, and not on its length. The second set of values has scattering in proportion to the density of states, which in doped crystals missed measurements by more, nearly always falling short, and sometimes had the wrong sign.", "The highest power factor is sought among the dopings of 10¹⁷ to 10²¹ per cm³ that give the coefficient the carriers' own sign, and leave the Fermi level within 0.5 eV of the gap.", "Doping only moves the Fermi level in the static crystal's bands, which is crude at 10²¹ per cm³. Phonon drag and polarons are left out, and whether the crystal can be so doped or so heated isn't calculated.", "The remaining notes are on the crystal's structure and ground state.", "The gap in r²SCAN+rVV10 is typically 20 to 30% too narrow, by our tests."], "structure": {"cell": {"a": 11.04, "b": 7.705, "c": 11.628, "beta": 108.19}, "sites": [["K", "8f", 0.2219, 0.1653, 0.3177], ["Sn", "8f", 0.0934, 0.3419, 0.9416], ["S", "4e", 0, 0.8236, 0.25], ["S", "8f", 0.02, 0.3677, 0.1191], ["S", "8f", 0.1965, 0.0476, 0.0396]], "relaxed_in": "r²SCAN+rVV10", "starting_structure": "a calculated one from the Materials Project"}, "values": {"net_doping_per_cm3": [1e+18, 1e+19, 1e+20, 1e+21], "seebeck_coefficient_microvolt_per_K": {"300 K": [-514, -319, -143, -43], "600 K": [-615, -418, -228, -77], "900 K": [-670, -472, -278, -103]}, "seebeck_coefficient_with_scattering_by_density_of_states_microvolt_per_K": {"300 K": [-460, -265, -92, -28], "600 K": [-549, -352, -164, -45], "900 K": [-606, -408, -216, -64]}, "seebeck_coefficient_by_axis_microvolt_per_K": {"best conducting": {"300 K": [-517, -321, -146, -46], "600 K": [-620, -423, -234, -82], "900 K": [-676, -478, -284, -108]}, "second": {"300 K": [-508, -311, -134, -35], "600 K": [-601, -404, -214, -66], "900 K": [-654, -456, -262, -90]}, "third": {"300 K": [-513, -316, -139, -32], "600 K": [-604, -407, -216, -58], "900 K": [-652, -454, -259, -80]}}, "conductivity_over_relaxation_time_1e18_per_ohm_m_s": {"300 K": [0.048, 0.48, 4.6, 34], "600 K": [0.043, 0.43, 4.1, 33], "900 K": [0.038, 0.38, 3.7, 30]}, "conductivity_over_relaxation_time_by_axis_1e18_per_ohm_m_s": {"best conducting": {"300 K": [0.1, 0.99, 9.6, 78], "600 K": [0.092, 0.91, 8.9, 75], "900 K": [0.083, 0.83, 8.2, 70]}, "second": {"300 K": [0.027, 0.26, 2.4, 15], "600 K": [0.022, 0.22, 2.0, 14], "900 K": [0.018, 0.18, 1.7, 12]}, "third": {"300 K": [0.017, 0.17, 1.7, 10], "600 K": [0.015, 0.15, 1.4, 9.4], "900 K": [0.012, 0.12, 1.2, 8.3]}}, "undoped_seebeck_coefficient_microvolt_per_K": {"900 K": -670}, "undoped_seebeck_coefficient_with_scattering_by_density_of_states_microvolt_per_K": {"900 K": -926}, "undoped_seebeck_coefficient_by_axis_microvolt_per_K": {"best conducting": {"900 K": -671}, "second": {"900 K": -673}, "third": {"900 K": -658}}, "undoped_conductivity_over_relaxation_time_1e18_per_ohm_m_s": {"900 K": 8.2e-05}, "undoped_conductivity_over_relaxation_time_by_axis_1e18_per_ohm_m_s": {"best conducting": {"900 K": 0.00018}, "second": {"900 K": 3.9e-05}, "third": {"900 K": 2.7e-05}}, "undoped_carriers_of_each_sign_per_cm3": {"900 K": 1700000000000000.0}, "fermi_level_above_the_conduction_band_bottom_eV": {"300 K": [-0.09, -0.03, 0.05, 0.24], "600 K": [-0.24, -0.12, 0.01, 0.23], "900 K": [-0.41, -0.24, -0.05, 0.21]}, "conductivity_mass_in_electron_masses": {"300 K": [0.59, 0.59, 0.62, 0.82], "600 K": [0.66, 0.66, 0.68, 0.86], "900 K": [0.75, 0.75, 0.77, 0.94]}, "seebeck_mass_in_electron_masses": {"300 K": [1.2, 1.2, 1.2, 1.4], "600 K": [1.3, 1.3, 1.3, 1.3], "900 K": [1.3, 1.3, 1.3, 1.2]}, "highest_power_factor_over_relaxation_time_1e10_W_per_m_K2_s": {"300 K": 9.5, "600 K": 26, "900 K": 39}, "doping_at_that_power_factor_per_cm3": {"300 K": 2e+20, "600 K": 3e+20, "900 K": 4e+20}, "seebeck_coefficient_at_that_power_factor_microvolt_per_K": {"300 K": -118, "600 K": -141, "900 K": -164}, "gap_of_these_bands_eV": 1.91}, "ground_state": {"method": "r²SCAN+rVV10", "program": "dft", "energy_above_hull_meV_per_atom": 0, "magnetic_order": "none"}, "notes_on_the_results": {"notes": ["The bands have a gap of 1.91 eV, against a gap of 1.91 eV without spin–orbit coupling.", "Within 0.3 eV of their bottom, the conduction bands have minima at Γ (one valley, shared by 2 bands).", "The sums count the calculated bands' states within 1.2 eV of the band edges, with BoltzTraP2's limit on the Fermi function's argument (fd._FD_XMAX) set to 60. For the second set, our script finds the mean squared velocity at each energy in bins of 0.005 meV, on up to eight randomly shifted k-meshes.", "BoltzTraP2 interpolated the bands from 830 k-points that symmetry leaves distinct, and misses further points near the edges by about 1 meV. The crystal's lattice planes lie up to 11.0 Å apart, so each k-point near a band edge was put on a line of 12 across the zone, at right angles to those planes. As a check, the sums were repeated with lines of half as many, and with a Fourier series that is smoother from one line to the next, each time with other random shifts. That changes the given tables of Seebeck coefficients and conductivities by 1% or less, with a coefficient's size taken as at least 86 μV/K and at most 500.", "The undoped values hang on the gap, and the coefficient above all on the assumption that electrons and holes have the same relaxation time. At 900 K they hold only for a perfect crystal, since a real one's defects can outnumber so few carriers. At 300 and 600 K so few carriers cross the gap that they aren't given."]}, "run_times": {"this_property": ["r²SCAN single point (18 atoms, 24 k-points): 9 s on 4 vCPUs (AMD EPYC).", "r²SCAN single point (18 atoms, 96 k-points): 6 s on 16 vCPUs (AMD EPYC).", "r²SCAN single point with band energies, 2 runs (18 atoms, 24 k-points): 8 s (bands at 18 k-points) and 9 s (bands at 51 k-points) on 16 vCPUs.", "r²SCAN+SOC single point with band energies (18 atoms, 24 k-points, bands at 30 k-points): 2.3 min on 4 vCPUs (Intel Xeon Platinum 8488C).", "r²SCAN+SOC single point with band energies, 2 runs (18 atoms, 24 k-points): 58 s (bands at 132 k-points) and 85 s (bands at 176 k-points) on 16 vCPUs (AMD EPYC).", "r²SCAN+SOC single point with band energies, 3 runs (18 atoms, 24 k-points, bands at 178 k-points): 3.8 to 5.9 min each on 16 vCPUs (Intel Xeon), summing to 15 min.", "BoltzTraP2, band interpolation and Boltzmann transport, 3 runs (18 atoms, 18 bands): from 13 s (830 irreducible k-points) to 14 s (686 irreducible k-points) on 4 vCPUs (Intel Xeon), summing to 41 s.", "BoltzTraP2, band interpolation and search for valleys (18 atoms, 18 bands, 302 irreducible k-points): 3 s on 4 vCPUs (AMD EPYC).", "Together these used 5.0 vCPU-hours."]}}